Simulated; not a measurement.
{"conductor": "Cu (fcc)", "boundary": "Σ3 (112)[1-10] symmetric tilt boundary", "disorientation_deg": 60.0, "guest": "P", "series": ["The resistance that guests add to the Σ3 (112)[1-10] symmetric tilt boundary of Cu (fcc)", "The resistance that P adds to conductors' grain boundaries"], "method": "Landauer transmission at zero bias between two semi-infinite perfect crystals, from plane-wave PAW DFT in our DFT code, in r²SCAN, PBEsol and LAK (the meta-GGA of Lebeda, Aschebrock and Kümmel), all on one structure. The junction's potential comes from a slab of 79 atoms, with about 15 Å or more of each crystal, k-points that span 38 Å or more, a Gaussian smearing of 0.1 eV and no search for lower electronic states. Each crystal's potential comes from a bulk run of its own. The plane waves fade out smoothly around 450 eV in r²SCAN, 360 eV in PBEsol and 570 eV in LAK. The conductance per area, G, is averaged over the electrons' energies at 300 K, with the atoms at rest, and is summed over 1,554 inequivalent k-points in r²SCAN, which the program refined. With G₁ and G₂ the perfect crystals' ballistic conductances, the specific resistance is 1/G − (1/G₁ + 1/G₂)/2, a formula that takes the arriving electrons' directions to be randomised. 1 fΩ m² is 10⁻¹⁵ Ω m². Those sizes and methods are of the cell with 6.39 guests per nm². The clean boundary has the same cutoffs, in its own repeat.", "structure_found_by": "The clean boundary is flat, ordered and at 0 K. 1,000 trials on interatomic potentials, ranked by the learned potential PET-MAD, proposed its forms. r²SCAN relaxed the best in a periodic bicrystal, whose boundaries are about 21 Å apart, and this is the lowest that ended soundly, or the simplest that ties with it. It was then set between two perfect crystals at r²SCAN's lattice, which were held at the offset of that bicrystal's grains, and r²SCAN relaxed the 27 Å between them again, in a slab with about 7 Å or more of each. At 1.6 guests per nm², a learned potential proposed the guest's sites, r²SCAN relaxed 8 of them, and the lowest sound one was taken. Each denser cell starts from that site in a smaller repeat, with no new search, so it needn't be the lowest form at its coverage, and whether it would form wasn't calculated. Every cell was relaxed as a bicrystal with guests at one of its two boundaries, whose grains could part and slide, and then between perfect crystals as the clean one was. The guests are an ordered array, and not a random one. The dilute guest had no moment over 0.1 μB, so no cell has spin.", "tests": "On 15 ordered grain boundaries in 11 conductors, 25 Å of each crystal in the slab changed the resistance by at most 0.5%. Relaxing a region about 10 Å thicker around each of those boundaries changed its resistance by at most 2%. As a second code, SIESTA with TBtrans repeated 200 of our smaller ordered boundaries in PBEsol, on the same structures and by the same formula. Of those, 95 had a guest, and 183 were drawn at random. It gave no result on 2 more. Our DFT code's whole resistance differed from SIESTA's by a median 1.3%, and by at most 20%. In seven null tests, in which the guest was the host's own atom in a shaken supercell, the resistance came within 1.5% of the clean boundary's, and our margin for a real change is twice that. Without the refined run, what the guests add in the main method moved by a median 0.2% of the clean boundary's resistance, and by at most 3%, in 51 cells of 19 cases. A null test at copper's coherent twin was then 3.6% off, so without that run the margin is 7% at a boundary that reflects under a tenth.", "lab_check": "We found no usable measurement of what a known amount of an impurity adds to a boundary's resistance. On elemental metals' clean boundaries this method missed its lab check, as in earlier studies, since real polycrystals resisted up to several times as much.", "the_dilute_site": {"about": "In r²SCAN, PBEsol and RPBE, on r²SCAN's structures, scaled to each method's lattice, at a fixed length and at 0 K. A negative energy favours the boundary over the guest's lowest site in the bulk. In 20 tests, twice the area moved such an energy by about 0.04 eV on average (3 to 6% of the mean size), and by 0.2 eV at most. The lab check above isn't of these energies.", "sort": "in place of Cu", "distance_from_the_boundary's_plane_A": 0.83, "segregation_energy_eV": {"r²SCAN": -0.35, "PBEsol": -0.33, "RPBE": -0.3}}, "by_coverage": [{"guests_per_nm2": 1.6, "guests'_spacing_along_their_rows_and_between_those_A": [8.0, 7.8], "doubts": ["Some of these results are doubtful; see the notes after them."], "results": {"r²SCAN": {"specific_resistance_fOhm_m2": 0.272, "conductance_per_fOhm_m2": 0.8629, "perfect_crystal's_ballistic_conductance_per_fOhm_m2": 1.13, "percent_of_channels_reflected": 23.5, "program's_estimate_of_the_k_sum's_error_in_the_conductance_percent": 0.6}, "PBEsol": {"specific_resistance_fOhm_m2": 0.262, "conductance_per_fOhm_m2": 0.8704, "perfect_crystal's_ballistic_conductance_per_fOhm_m2": 1.13, "percent_of_channels_reflected": 22.8, "program's_estimate_of_the_k_sum's_error_in_the_conductance_percent": 0.5}, "LAK": {"specific_resistance_fOhm_m2": 0.285, "conductance_per_fOhm_m2": 0.8517, "perfect_crystal's_ballistic_conductance_per_fOhm_m2": 1.12, "percent_of_channels_reflected": 24.3, "program's_estimate_of_the_k_sum's_error_in_the_conductance_percent": 0.5}}, "clean_boundary's_specific_resistance_fOhm_m2": {"r²SCAN": 0.105, "PBEsol": 0.104, "LAK": 0.109}, "added_resistance_fOhm_m2": {"r²SCAN": 0.167, "PBEsol": 0.158, "LAK": 0.176}, "added_as_percent_of_the_clean": {"r²SCAN": 159, "PBEsol": 152, "LAK": 161}, "agreement": "All 3 methods with a value have it raise the resistance, by 152% to 161%.", "in_r²SCAN": {"guest's_neighbours_within_1.25_times_its_shortest_bonds_A": {"Cu": [2.37, 2.37, 2.41, 2.41, 2.44, 2.44, 2.45, 2.46, 2.46, 2.57, 2.57]}, "widening_over_the_clean_boundary_A": 0.06, "grains'_slide_from_the_start_A": 0.16, "largest_change_in_a_distance_under_3.5_A_from_the_start_A": 0.09, "guest's_Bader_charge_e": -0.59}, "notes_on_the_results": {"doubts": ["In r²SCAN and PBEsol and LAK this cell or the clean one lacks the second, refined self-consistent run, so their difference is less sure."]}}, {"guests_per_nm2": 3.19, "guests'_spacing_along_their_rows_and_between_those_A": [5.1, 6.2], "doubts": ["Some of these results are doubtful; see the notes after them."], "results": {"r²SCAN": {"specific_resistance_fOhm_m2": 0.365, "conductance_per_fOhm_m2": 0.7988, "perfect_crystal's_ballistic_conductance_per_fOhm_m2": 1.13, "percent_of_channels_reflected": 29.2, "program's_estimate_of_the_k_sum's_error_in_the_conductance_percent": 0.3}, "PBEsol": {"specific_resistance_fOhm_m2": 0.35, "conductance_per_fOhm_m2": 0.8091, "perfect_crystal's_ballistic_conductance_per_fOhm_m2": 1.13, "percent_of_channels_reflected": 28.3, "program's_estimate_of_the_k_sum's_error_in_the_conductance_percent": 0.4}, "LAK": {"specific_resistance_fOhm_m2": 0.387, "conductance_per_fOhm_m2": 0.7837, "perfect_crystal's_ballistic_conductance_per_fOhm_m2": 1.13, "percent_of_channels_reflected": 30.4, "program's_estimate_of_the_k_sum's_error_in_the_conductance_percent": 0.3}}, "clean_boundary's_specific_resistance_fOhm_m2": {"r²SCAN": 0.105, "PBEsol": 0.104, "LAK": 0.109}, "added_resistance_fOhm_m2": {"r²SCAN": 0.26, "PBEsol": 0.246, "LAK": 0.278}, "added_as_percent_of_the_clean": {"r²SCAN": 248, "PBEsol": 236, "LAK": 255}, "agreement": "All 3 methods with a value have it raise the resistance, by 236% to 255%.", "in_r²SCAN": {"guest's_neighbours_within_1.25_times_its_shortest_bonds_A": {"Cu": [2.37, 2.37, 2.41, 2.41, 2.44, 2.44, 2.46, 2.5, 2.5, 2.53, 2.53]}, "widening_over_the_clean_boundary_A": 0.11, "grains'_slide_from_the_start_A": 0.3, "largest_change_in_a_distance_under_3.5_A_from_the_start_A": 0.31, "guest's_Bader_charge_e": -0.59}, "notes_on_the_results": {"doubts": ["In r²SCAN and PBEsol and LAK this cell or the clean one lacks the second, refined self-consistent run, so their difference is less sure."]}}, {"guests_per_nm2": 6.39, "guests'_spacing_along_their_rows_and_between_those_A": [2.5, 6.2], "doubts": ["Some of these results are doubtful; see the notes after them."], "results": {"r²SCAN": {"specific_resistance_fOhm_m2": 0.627, "conductance_per_fOhm_m2": 0.6604, "perfect_crystal's_ballistic_conductance_per_fOhm_m2": 1.13, "percent_of_channels_reflected": 41.4, "program's_estimate_of_the_k_sum's_error_in_the_conductance_percent": 0.4}, "PBEsol": {"specific_resistance_fOhm_m2": 0.575, "conductance_per_fOhm_m2": 0.6846, "perfect_crystal's_ballistic_conductance_per_fOhm_m2": 1.13, "percent_of_channels_reflected": 39.3, "program's_estimate_of_the_k_sum's_error_in_the_conductance_percent": 0.4}, "LAK": {"specific_resistance_fOhm_m2": 0.69, "conductance_per_fOhm_m2": 0.6332, "perfect_crystal's_ballistic_conductance_per_fOhm_m2": 1.12, "percent_of_channels_reflected": 43.7, "program's_estimate_of_the_k_sum's_error_in_the_conductance_percent": 0.5}}, "clean_boundary's_specific_resistance_fOhm_m2": {"r²SCAN": 0.105, "PBEsol": 0.104, "LAK": 0.109}, "added_resistance_fOhm_m2": {"r²SCAN": 0.522, "PBEsol": 0.471, "LAK": 0.58}, "added_as_percent_of_the_clean": {"r²SCAN": 497, "PBEsol": 452, "LAK": 532}, "agreement": "All 3 methods with a value have it raise the resistance, by 452% to 532%.", "in_r²SCAN": {"guest's_neighbours_within_1.25_times_its_shortest_bonds_A": {"Cu": [2.37, 2.37, 2.42, 2.42, 2.43, 2.49, 2.49, 2.49, 2.49], "P": [2.53, 2.53]}, "widening_over_the_clean_boundary_A": 0.15, "grains'_slide_from_the_start_A": 0.34, "largest_change_in_a_distance_under_3.5_A_from_the_start_A": 0.25, "guest's_Bader_charge_e": -0.49}, "notes_on_the_results": {"doubts": ["In r²SCAN and PBEsol and LAK this cell or the clean one lacks the second, refined self-consistent run, so their difference is less sure."]}}], "the_boundary": {"about": "In r²SCAN, for the clean boundary in the periodic bicrystal. A bond joins atoms within 3.05 Å. An atom is disturbed if its neighbours lie, as a root mean square, over a tenth of the shortest bond from their places in either grain.", "lattice_constants_A": [3.576, 3.576, 3.576], "energy_J_m2": 0.663, "excess_volume_A3_per_A2": 0.1, "repeat's_area_A2": 15.7, "the_boundary's_plane_is": "no mirror or glide plane", "disturbed_atoms_per_nm2": 57.5, "net_bonds_missing_per_nm2": 6.4, "shortest_distances_A": {"bicrystal": {"Cu–Cu": 2.41}, "bulk": {"Cu–Cu": 2.53}}}, "structure_at_6.39_guests_per_nm2": {"guest's_place_among_the_atoms_between_counted_from_0": 19, "repeat_in_the_plane_A": [[2.5284, 0.0, 0.0], [0.0, 6.1932, 0.0]], "lower_crystal": {"fills_the_heights_below_A": 7.471, "vectors_A": [[-2.5284, 0.0, 0.0], [0.0, -6.1932, 0.0], [1.2642, -2.0644, 0.7299]], "atoms_A": [["Cu", -0.002, 2.643, 10.756]]}, "atoms_between_A": [["Cu", -0.002, 4.709, 7.835], ["Cu", 1.262, 2.646, 8.567], ["Cu", -0.002, 0.583, 9.294], ["Cu", 1.262, 4.712, 10.022], ["Cu", -0.002, 2.649, 10.756], ["Cu", 1.261, 0.586, 11.482], ["Cu", -0.003, 4.717, 12.207], ["Cu", 1.261, 2.652, 12.948], ["Cu", -0.003, 0.591, 13.672], ["Cu", 1.261, 4.721, 14.39], ["Cu", -0.003, 2.657, 15.143], ["Cu", 1.261, 0.599, 15.86], ["Cu", -0.004, 4.73, 16.568], ["Cu", 1.26, 2.66, 17.339], ["Cu", -0.004, 0.602, 18.049], ["Cu", 1.261, 4.712, 18.74], ["Cu", -0.004, 2.673, 19.574], ["Cu", 1.26, 0.579, 20.211], ["Cu", 1.26, 4.165, 21.155], ["P", -0.004, 6.095, 22.102], ["Cu", 1.261, 2.016, 22.465], ["Cu", -0.003, 4.033, 23.378], ["Cu", 1.261, 6.175, 24.167], ["Cu", -0.003, 2.073, 24.822], ["Cu", 1.261, 4.119, 25.597], ["Cu", -0.003, 0.002, 26.329], ["Cu", 1.261, 2.061, 27.032], ["Cu", -0.003, 4.121, 27.785], ["Cu", 1.261, 6.185, 28.511], ["Cu", -0.003, 2.054, 29.228], ["Cu", 1.261, 4.117, 29.97], ["Cu", -0.003, 6.181, 30.697], ["Cu", 1.262, 2.051, 31.421], ["Cu", -0.002, 4.115, 32.155], ["Cu", 1.262, 6.18, 32.885], ["Cu", -0.002, 2.05, 33.611], ["Cu", 1.262, 4.113, 34.343]], "upper_crystal": {"fills_the_heights_above_A": 34.706, "vectors_A": [[2.5284, 0.0, 0.0], [0.0, 6.1932, 0.0], [-1.2642, 2.0644, 0.7299]], "atoms_A": [["Cu", -0.002, 4.112, 32.152]]}}, "run_times": ["r²SCAN relaxation between two leads, in our DFT code (57 atoms): 13 s on one H200.", "r²SCAN relaxation of a bicrystal and its third vector, in our DFT code, 2 runs (116 to 232 atoms): 15 to 31 s each on one H100.", "r²SCAN relaxation of a bicrystal and its third vector, in our DFT code, 2 runs (116 to 232 atoms): 184 to 301 s each on 32 vCPUs (AMD EPYC, Intel Xeon).", "r²SCAN relaxation between two leads, in our DFT code, 3 runs (57 to 228 atoms): 11 to 25 s each on one H100.", "r²SCAN transmission in our DFT code, 3 runs (79 to 316 atoms): 61 to 277 s each on one H100.", "PBEsol transmission in our DFT code, 4 runs (79 to 316 atoms): 60 to 314 s each on one H100.", "LAK transmission in our DFT code, 3 runs (79 to 316 atoms): 64 to 431 s each on one H100.", "r²SCAN transmission in our DFT code (79 atoms): 612 s on 32 vCPUs (AMD EPYC 9755).", "LAK transmission in our DFT code (79 atoms): 373 s on 32 vCPUs (AMD EPYC).", "r²SCAN relaxation of a bicrystal and its third vector, in our DFT code, 2 runs (58 atoms): 71 to 107 s each on 16 vCPUs (AMD EPYC)."]}